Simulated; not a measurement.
{"formula": "C2H10F7N2Ta", "space_group": "C2/c", "property": "band gap under pressure", "method": {"name": "r²SCAN+rVV10, from cells of slightly less and more volume with the shape and atoms relaxed, at 0 K", "program": "dft", "known_error": "In our tests of r²SCAN on nine mostly stiff crystals without moments, the gap's dE/d ln V was on average 1.0 eV from the measured one and its dE/dP 7 meV per GPa, though a soft crystal's error per GPa can be many times that."}, "notes": ["Its molecules, chains or layers are only weakly bound to one another, so the modulus, and any slope per GPa, is rough.", "The slopes leave out spin–orbit coupling, which can change them.", "The remaining notes are on the crystal's structure and ground state.", "In a crystal of molecules, the gap in r²SCAN+rVV10 was typically 35 to 45% narrower than by G₀W₀ in our tests.", "With spin–orbit coupling a gap in r²SCAN+rVV10 is usually too narrow, so it needn't be nearer the real one than the gap without."], "caution": "Some of these results are doubtful; see the notes after them.", "values": {"gap_slope_with_pressure_meV_per_GPa": 45.3, "gap_slope_with_log_volume_eV": -1.01, "least_direct_gap_slope_with_log_volume_eV": -0.55, "hydrostatic_bulk_modulus_GPa": 22.4}, "structure": {"cell": {"a": 9.697, "b": 7.565, "c": 11.463, "beta": 107.13}, "sites": [["N", "8f", 0.1617, 0.0102, 0.4425], ["H", "8f", 0.1095, 0.1277, 0.0819], ["H", "8f", 0.113, 0.1056, 0.5973], ["H", "8f", 0.124, 0.0819, 0.8743], ["H", "8f", 0.149, 0.1326, 0.4017], ["H", "8f", 0.2695, 0.0139, 0.9844], ["Ta", "4e", 0, 0.5498, 0.25], ["C", "8f", 0.0801, 0.0033, 0.0329], ["F", "4e", 0, 0.8166, 0.25], ["F", "8f", 0.0902, 0.3426, 0.3461], ["F", "8f", 0.0881, 0.3668, 0.9196], ["F", "8f", 0.1781, 0.4319, 0.7113]], "relaxed_in": "r²SCAN+rVV10", "starting_structure": "a measured one from the Crystallography Open Database"}, "ground_state": {"method": "r²SCAN+rVV10", "program": "dft", "energy_above_hull_meV_per_atom": 0, "band_gap_eV": 6.12, "band_gap_with_spin_orbit_eV": 6.01, "magnetic_order": "none"}, "notes_on_the_results": {"notes": ["With 2% less and more volume (steps of 0.02 in ln V), and the shape and atoms relaxed, the pressure changes by +0.47 and −0.43 GPa, which is a bulk modulus of 22.4 GPa. Each 1% of volume changes a by 0.57%, b by 0.27% and c by 0.24%, and the angles too.", "The r²SCAN+rVV10 gap changes by +21 meV when squeezed and by −19 meV when stretched, so dE/d ln V is −1.01 eV and dE/dP is 45.3 meV per GPa.", "The least direct gap changes by +11 meV when squeezed and by −11 meV when stretched, so its dE/d ln V is −0.55 eV and its dE/dP is 24.7 meV per GPa.", "A slope of under 1 eV in the volume is within the method's error, so even its sign is unsure."]}, "run_times": {"this_property": ["r²SCAN+rVV10 relaxation in a fixed cell, 9 runs (44 atoms, 108 k-points): from 13 s (4 steps) to 51 s (6 steps) on 16 vCPUs, summing to 5.0 min.", "r²SCAN+rVV10 single point with band energies, 3 runs (44 atoms, 24 k-points): from 9 s (bands at 43 k-points) to 14 s (bands at 35 k-points) on 16 vCPUs (Intel Xeon), summing to 33 s.", "Together these used 88 vCPU-minutes."]}}